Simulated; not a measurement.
{"formula": "Sr2Ga3", "space_group": "Fdd2", "property": "electric field gradients and quadrupole couplings", "method": {"name": "r²SCAN", "program": "dft", "known_error": "In our tests on 74 crystals, 83 quadrupole couplings of various elements lay typically 10% from the measured ones, and within 25% four times in five, though small ones can be far off."}, "notes": ["The gradients are for atoms at rest. Vzz is the tensor's principal value of largest size. A coupling is the size of eQVzz/h, for the isotope's tabulated quadrupole moment Q (Stone, IAEA, INDC(NDS)-0833, 2021). A site's number counts its element's sites in the structure's order."], "caution": "Some of these results are doubtful; see the notes after them.", "structure": {"cell": {"a": 10.48, "b": 15.791, "c": 6.333}, "sites": [["Sr", "16b", 0.081, 0.1984, 0], ["Ga", "8a", 0, 0, 0.2338], ["Ga", "16b", 0.0785, 0.1247, 0.5091]], "relaxed_in": "r²SCAN", "starting_structure": "a calculated one from the Alexandria database"}, "values": {"sites": {"Sr": {"Vzz_1e21_V_per_m2": 2.63, "asymmetry": 0.53, "isotope": "87Sr", "quadrupole_coupling_size_MHz": 19.4, "highest_NQR_line_MHz": 3.15}, "Ga1": {"Vzz_1e21_V_per_m2": -1.6, "asymmetry": 0.15, "Vzz_axis": "at 17° to its shortest bond (to Ga)", "isotope": "69Ga", "quadrupole_coupling_size_MHz": 6.63, "highest_NQR_line_MHz": 3.33}, "Ga2": {"Vzz_1e21_V_per_m2": 5.22, "asymmetry": 0.95, "Vzz_axis": "at 56° to its shortest bond (to Ga)", "isotope": "69Ga", "quadrupole_coupling_size_MHz": 21.6, "highest_NQR_line_MHz": 12.3}}}, "ground_state": {"method": "r²SCAN", "program": "dft", "energy_above_hull_meV_per_atom": 98, "magnetic_order": "none"}, "notes_on_the_results": {"notes": ["By Löwdin's projections, Ga1's p orbital along the axis of Vzz holds 0.73 electrons, and the two across it 0.74 each on average; Ga2's p orbital along the axis of Vzz holds 0.61 electrons, and the two across it 0.77 each on average. These counts move charge from anions to cations, so they compare only between sites with like neighbours, and to about 0.03 electron. In our tests an imbalance of under 0.2 electron followed the gradient poorly.", "At Sr, a coarser mesh of k-points may change the gradient by up to a quarter, or by 0.04 × 10²¹ V/m² where it is small.", "Where the asymmetry is near 1, Vzz's sign and axis say little.", "The remaining notes are on the crystal's structure and ground state.", "Another structure of this formula, one from Alexandria in space group Cmcm, lies 89 meV per atom below the crystal."]}, "run_times": {"this_property": ["r²SCAN single point with electric field gradients, 2 runs (10 atoms): 25 s (1,536 k-points) and 33 s (672 k-points) on 16 vCPUs.", "r²SCAN single point (10 atoms, 384 k-points): 92 s on 4 vCPUs (Intel Xeon).", "Together these used 22 vCPU-minutes."]}}